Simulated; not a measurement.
{"formula": "Rh2PdSn4", "space_group": "C2/m", "property": "orbital make-up of the electronic states", "method": {"name": "r²SCAN, with Löwdin's projections of the states", "program": "our DFT code", "known_error": "In our tests on 61 crystals, our DFT code and VASP agreed within 0.05 eV on a centre and 1 point on a share nine times in ten, but another choice of orbitals often changes a share by 10 to 60% of itself, and typically moves a centre by 0.1 eV, or by 0.3 for an early metal's d and 0.7 for a metal's p."}, "notes": ["Our DFT code projects the states on free atoms' orbitals, made orthogonal by Löwdin's method, and our own script averages over energy, so counts and shares are approximate.", "A shell's centre is the mean energy of the middle 80% of its filled states, over all its element's atoms, and its marks are the means around their 10% and 90% points. Its count includes its share of the bonds, so a formally empty shell has one too.", "Energies are from the Fermi level, and states are counted down to −12 eV, or −17 for Sn 5s and Sn 5p. A shell may have gaps between its marks, so its centre is a mean and needn't be a level. Weight in a distant band can pull a mark far out, and the centre too.", "Densities of states are of both spins, and are converged to about 5%, except beside narrow peaks and in dips. Those at the Fermi level are averaged over about 0.1 eV, so beside a steep edge they take in its tail.", "The rest of the states lies in shells that aren't named, such as most elements' outer s, or in no orbital, as between the atoms. Most metals' empty p shells aren't projected on, so their neighbours' counts and shares take in part of that weight.", "These states are calculated without spin–orbit coupling, which would split Sn 5p."], "values": {"filled_shells": {"Rh 4d": {"electrons_per_atom": 8.5, "centre_eV": -2.43, "lower_mark_eV": -4.5, "upper_mark_eV": -1.0}, "Pd 4d": {"electrons_per_atom": 9.3, "centre_eV": -3.32, "lower_mark_eV": -4.8, "upper_mark_eV": -1.9}, "Sn 5s": {"electrons_per_atom": 1.4, "centre_eV": -7.31, "lower_mark_eV": -9.6, "upper_mark_eV": -2.4}, "Sn 5p": {"electrons_per_atom": 2.4, "centre_eV": -3.14, "lower_mark_eV": -7.0, "upper_mark_eV": -0.6}}, "states_at_the_fermi_level_per_eV_per_atom": 0.32, "mean_states_per_eV_per_atom_in_ranges_from_the_fermi_level": {"−1.5 to 0 eV": 0.65, "−0.3 to 0 eV": 0.37, "0 to 0.3 eV": 0.31, "0 to 1.5 eV": 0.32}, "shares_at_the_fermi_level_percent": {"Sn 5p": 50, "Rh 4d": 30, "Sn 5s": 9, "Pd 4d": 6, "the rest": 5}, "states_at_the_fermi_level_per_eV_per_atom_of_its_element": {"Rh 4d": 0.34, "Pd 4d": 0.14, "Sn 5s": 0.049, "Sn 5p": 0.28}}, "structure": {"cell": {"a": 13.41, "b": 3.622, "c": 6.559, "beta": 116.52}, "sites": [["Rh", "4i", 0.2482, 0, 0.2995], ["Pd", "2a", 0, 0, 0], ["Sn", "4i", 0.1013, 0, 0.4692], ["Sn", "4i", 0.354, 0, 0.0313]], "relaxed_in": "r²SCAN", "starting_structure": "a calculated one from the Alexandria database"}, "ground_state": {"method": "r²SCAN", "program": "our DFT code", "energy_above_hull_meV_per_atom": 59, "magnetic_order": "none"}, "notes_on_the_results": {"notes": ["Within 1.5 eV of the Fermi level the density of states, per eV and atom and averaged over about 0.1 eV, is highest (1.10) at −1.45 eV. Within 1.5 eV of the Fermi level it is lowest (0.24) at +0.60 eV."]}, "run_times": {"this_property": ["Our DFT code, r²SCAN single point with density of states (7 atoms, 600 k-points, 3,971-point k-mesh for the density of states): 49 s on 16 vCPUs (Intel Xeon)."]}}